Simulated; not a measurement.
{"formula": "Pb7Fe7F34", "space_group": "P-1", "property": "band gap", "method": {"name": "HSE06, without phonons or spin–orbit coupling, but for the values that name the coupling", "program": "dft", "known_error": "In our tests on 44 magnetic insulators of 3d metals, HSE06 missed the measured gap, mostly an edge of absorption, by 0.7 eV on average, and was usually too wide."}, "notes": ["The least direct gap is taken within one spin.", "That is with the moments along c, and is only an estimate, since a magnet's band edges may be other states in the two methods.", "Coordinates of k are in the reciprocal axes of the conventional cell.", "The remaining notes are on the crystal's structure and ground state.", "r²SCAN+U can choose the wrong magnetic order, or give one to a crystal that really has none.", "With a U, an order of the d orbitals can distort a crystal far more than it really does."], "caution": "The crystal's structure or ground state is in some doubt; see the notes after the results.", "structure": {"cell": {"a": 7.637, "b": 9.897, "c": 9.918, "alpha": 69.02, "beta": 79.93, "gamma": 79.88}, "sites": [["Pb", "1a", 0, 0, 0], ["Pb", "2i", 0.0962, 0.7389, 0.7423], ["Pb", "2i", 0.2934, 0.1613, 0.5448], ["Pb", "2i", 0.2982, 0.548, 0.1597], ["Fe", "1h", 0.5, 0.5, 0.5], ["Fe", "2i", 0.1984, 0.8639, 0.3505], ["Fe", "2i", 0.1994, 0.3544, 0.8619], ["Fe", "2i", 0.4648, 0.1663, 0.1642], ["F", "2i", 0.0026, 0.0088, 0.2605], ["F", "2i", 0.0114, 0.4925, 0.7583], ["F", "2i", 0.018, 0.2532, 0.0137], ["F", "2i", 0.0202, 0.7542, 0.4952], ["F", "2i", 0.1834, 0.7784, 0.2089], ["F", "2i", 0.1901, 0.489, 0.9639], ["F", "2i", 0.1953, 0.2097, 0.7782], ["F", "2i", 0.1957, 0.9657, 0.4827], ["F", "2i", 0.2279, 0.2505, 0.2469], ["F", "2i", 0.2979, 0.897, 0.9], ["F", "2i", 0.3202, 0.428, 0.4221], ["F", "2i", 0.3734, 0.9832, 0.2105], ["F", "2i", 0.3742, 0.4581, 0.7136], ["F", "2i", 0.3898, 0.7221, 0.4383], ["F", "2i", 0.3937, 0.2321, 0.9704], ["F", "2i", 0.4628, 0.6443, 0.8796], ["F", "2i", 0.4674, 0.8934, 0.6432]], "relaxed_in": "r²SCAN+U (U = 2.5 eV on Fe)", "starting_structure": "a measured one from the Crystallography Open Database"}, "values": {"band_gap_eV": 1.6, "gap_type": "between opposite spins", "valence_top_at": "zone-boundary point k = (0.5, 0.5, 0)", "conduction_bottom_at": "zone-boundary point k = (0.5, 0.5, 0.5)", "least_direct_gap_eV": 1.65, "least_direct_gap_at": "zone-boundary point k = (0.5, 0, 0)", "band_gap_with_spin_orbit_eV": 1.59, "sizes_of_the_largest_moments_within_atomic_spheres_μB": {"Fe": 4.09, "F": 0.12}}, "ground_state": {"method": "r²SCAN+U", "program": "dft", "energy_above_hull_meV_per_atom": 4, "band_gap_eV": 0.97, "band_gap_with_spin_orbit_eV": 0.96, "magnetic_order": "ferrimagnetic", "kind_of_order_is_decided_in_this_method": false}, "notes_on_the_results": {"notes": ["The valence top is in the majority spin, and the conduction bottom in the other.", "The gap with spin–orbit coupling is HSE06's, less the 0.01 eV that the coupling takes from the gap in r²SCAN+U on this structure.", "The remaining notes are on the crystal's structure and ground state.", "The crystal's relaxation began in space group C2/m with 48 atoms in the primitive cell, and didn't keep that symmetry.", "The magnetic order is undecided, since the lowest states are too close to rank with confidence."]}, "run_times": {"this_property": ["HSE06 single point with band energies (48 atoms, 12 k-points, bands at 6 k-points, spin-polarised): 2.7 min on 32 vCPUs (AMD EPYC)."]}}